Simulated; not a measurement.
{"formula": "BiSbTe3", "space_group": "P2_1/m", "property": "refractive index and optical absorption", "method": {"name": "r²SCAN with spin–orbit coupling, by independent particles, with the shift that would give HSE06's gap without the coupling, and without excitons, local fields or phonons", "program": "dft", "known_error": "In our tests it missed 15 measured gaps of compounds of Tl, Pb or Bi by 0.4 eV on average, mostly too low, and eight refractive indices were 4% too high."}, "notes": ["Each transition is smeared by 0.1 eV, which limits how well an onset is placed.", "The remaining notes are on the crystal's structure and ground state.", "The ground state's two gaps alone don't show whether spin–orbit coupling has inverted the bands.", "Without spin–orbit coupling, the gap in r²SCAN+rVV10 of a compound of Pb, Bi or Po can be far wider than the real one, as it is in PbTe and Bi₂Te₃.", "With spin–orbit coupling a gap in r²SCAN+rVV10 is usually too narrow, unless the bands are inverted, so it needn't be nearer the real one than the gap without."], "caution": "The crystal's structure or ground state is in some doubt; see the notes after the results.", "values": {"refractive_index_at_long_wavelengths": 5.44, "electronic_permittivity": 29.6, "refractive_index_at_589_nm": 5.04, "refractive_index_at_589_nm_by_polarisation": {"along b": 4.84, "at 36° from c": 4.98, "at 25° from a": 5.33}, "birefringence_at_long_wavelengths": 0.942, "birefringence_at_589_nm": 0.489, "abbe_number": null, "onset_of_direct_absorption_at_1_per_μm_eV": 0.54, "onset_above_band_gap_eV": 0.16, "onset_of_direct_absorption_at_10_per_μm_eV": 0.75, "direct_absorption_at_589_nm_per_μm": 65, "efficiency_of_an_ideal_solar_cell_0.5_μm_thick_by_direct_absorption_percent": 8.2}, "structure": {"cell": {"a": 7.435, "b": 4.305, "c": 11.295, "beta": 100.95}, "sites": [["Bi", "2e", 0.1388, 0.25, 0.1425], ["Sb", "2e", 0.2649, 0.25, 0.5002], ["Te", "2e", 0.5365, 0.25, 0.3373], ["Te", "2e", 0.7418, 0.25, 0.0193], ["Te", "2e", 0.9635, 0.25, 0.6655]], "relaxed_in": "r²SCAN+rVV10", "starting_structure": "a calculated one from the Alexandria database"}, "ground_state": {"method": "r²SCAN+rVV10", "program": "dft", "energy_above_hull_meV_per_atom": 40, "magnetic_order": "none"}, "notes_on_the_results": {"notes": ["Every transition is moved up by 0.15 eV, which without the coupling would make the least direct gap 0.92 eV, as in HSE06. The coupling narrows r²SCAN's least direct gap by 0.38 eV, to 0.39 eV, which the shift makes 0.54 eV. It narrows r²SCAN's band gap by 0.42 eV, and the same change turns the 0.80 eV in HSE06 into 0.38 eV.", "All polarisations reach 1 per μm together, at 0.54 eV.", "Up to 8 eV, the mean ε₂, smoothed, has a peak of 31 at 2.2 eV.", "Light of 589 nm lies above the direct gap, so the index there is the real part of a complex one, which we haven't tested and which can change fast with the wavelength. The mean index doesn't rise from 656 nm to 486, where it is 5.06 and 3.99, so it has no Abbe number.", "Sunlight (AM1.5G) offers 67.2 mA/cm² above the band gap of 0.38 eV, of which a film 500 nm thick on a mirror, with no reflection at its front, absorbs 65.2 by direct transitions. With only the radiative loss of a perfect absorber with that gap, a film's efficiency would be 8.2%.", "Without the coupling, by the same functional and shift, absorption would reach 1 per μm at 1.01 eV, which is 0.21 eV above its band gap of 0.80 eV; the spread between polarisations would be 0.09 eV; at 589 nm the absorption would be 59 per μm and the index 5.51; a film's efficiency would be 23.1%.", "The remaining notes are on the crystal's structure and ground state.", "Another structure of this formula, one from the Materials Project in space group R3m, lies 34 meV per atom below the crystal."]}, "run_times": {"this_property": ["r²SCAN single point, 2 runs (10 atoms): 11 s (24 k-points) and 26 s (120 k-points) on 4 vCPUs (AMD EPYC).", "r²SCAN single point with band energies, 2 runs (10 atoms, 72 k-points): 11 s (bands at 75 k-points) and 16 s (bands at 136 k-points) on 16 vCPUs (AMD EPYC).", "r²SCAN single point with band energies (10 atoms, 72 k-points, bands at 30 k-points): 24 s on 4 vCPUs (AMD EPYC).", "HSE06 single point with band energies (10 atoms, 50 k-points, bands at 11 k-points): 56 s on 16 vCPUs (AMD EPYC).", "r²SCAN+SOC single point with band energies (10 atoms, 48 k-points, with a search for the band edges over many further k-points): 17 s on 16 vCPUs (AMD EPYC).", "r²SCAN+SOC ground state and band symmetries (10 atoms, 96 k-points): 1.7 min on 16 vCPUs (AMD EPYC).", "r²SCAN+SOC single point with independent-particle optics (10 atoms, 80 k-points, 640-point k-mesh for the optics, 122 empty bands): 40 min on 16 vCPUs (AMD EPYC).", "r²SCAN single point with independent-particle optics (10 atoms, 80 k-points, 640-point k-mesh for the optics, 61 empty bands): 99 s on 16 vCPUs (AMD EPYC).", "r²SCAN single point with independent-particle optics (10 atoms, 96 k-points, 61 empty bands): 16 min on 4 vCPUs (AMD EPYC).", "Together these used 13 vCPU-hours."]}}